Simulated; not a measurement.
{"formula": "CdZnS2", "space_group": "P-4m2", "property": "point defect", "of": {"defect": "Li on Zn's site"}, "method": {"name": "HSE06 supercell at one k-point, with the atoms held where r²SCAN left them after a search in PBEsol, and corrected for its size", "program": "VASP 6.6.1, with our DFT code for the band gap and the permittivities, and pydefect 0.10.1 for the correction", "known_error": "Only two deep acceptors' levels were checked, which were 0.06 and 0.13 eV deeper than measured; it binds localised holes less deeply than our study in r²SCAN, by up to 2 eV in the widest gaps."}, "notes": ["Charges from +1 to −1 were calculated, in a supercell of 48 atoms whose images lie 10.5 Å apart. There, at one k-point, VASP relaxed seven defect structures with PBEsol, and then, with r²SCAN, the best at each charge that the defect held. A relaxation stops, often at its first step in the second functional, once it is predicted to gain under 4 meV more in the first or 8 meV in the second, and that gain is counted. One that runs out of steps may have up to 50 meV left. The size correction (after Kumagai and Oba) uses a static permittivity of 8.8 to 9.1 by axis.", "This Li has no valence electron left to give once the defect's charge is −1, so at +1 the further holes are on the host's atoms, some of which may have formed a new bond. Only the nearest neighbours are listed, so longer bonds may be left out.", "The remaining notes are on the crystal's structure and ground state.", "The gap in r²SCAN is typically 20 to 30% too narrow, by our tests."], "caution": "Some of these results are doubtful; see the notes after them.", "values": {"host_band_gap_eV": 2.54, "stable_charges": [1, -1], "further_charges_may_be_stable": true, "transition_levels": [{"charges": "+1/-1", "above_valence_band_eV": 0.19, "below_conduction_band_eV": 2.36}]}, "structure": {"cell": {"a": 3.953, "c": 5.709}, "sites": [["Cd", "1a", 0, 0, 0], ["Zn", "1c", 0.5, 0.5, 0.5], ["S", "2g", 0, 0.5, 0.276]], "relaxed_in": "r²SCAN", "starting_structure": "a calculated one from the Materials Project"}, "ground_state": {"method": "r²SCAN", "program": "our DFT code", "energy_above_hull_meV_per_atom": 20, "magnetic_order": "none"}, "notes_on_the_results": {"notes": ["VASP then ran HSE06 on four of the defect's structures and on the perfect cell, with the atoms held. Those are the states that were stable in r²SCAN or might become so, and the hybrid hasn't tested any other charge. The valence-band top is the perfect cell's highest level, moved by r²SCAN's step from its k-point to the true top, and the gap of 2.5 eV is HSE06's by our DFT code.", "As the Fermi level rises through the gap, the defect's charge goes from +1 to −1. (+1/−1) lies 0.19 eV above the valence-band top and 2.36 eV below the conduction-band bottom. It takes more than one electron at once, but there the charge 0 lies 0.07 eV higher by a hydrogen-like estimate, so near that a negative U isn't shown.", "Counting from the valence-band top, the study from r²SCAN's energies, in the same gap, has (0/−1) at 0.23 eV.", "At a charge of −1, it has 4 S at 2.42 Å, where Zn had 4 S at 2.35 Å. At a charge of +1, it has 4 S at 2.28 to 2.39 Å, where Zn had 4 S at 2.35 Å, and lies 0.5 Å off the site, and 2 S atoms have moved 0.9 Å off their sites.", "No starting structure put a second hole into the first one's distortion, so a state with two may lie lower than any here, which would deepen its level or add one.", "A charge of 0 came out stable in r²SCAN, and here its energy is only an estimate, so the level that skips it may be false.", "HSE06 often makes so wide a gap too narrow, by a few tenths of an eV or, in the widest, by over 2 eV, so levels may lie further from one edge or both than is given, and one just inside the true gap may be missed.", "The remaining notes are on the crystal's structure and ground state.", "Another structure of this formula, one built by analogy in space group I-42d, lies 12 meV per atom below the crystal."]}, "run_times": {"this_property": ["Our DFT code, r²SCAN single point (4 atoms, 96 k-points): 2 s on 4 vCPUs (Intel Xeon).", "Our DFT code, HSE06 single point (4 atoms, 108 k-points): 6 s on 16 vCPUs (Intel Xeon).", "Our DFT code, r²SCAN single point with band energies (4 atoms, 216 k-points, bands at 4 k-points): 4 s on 4 vCPUs (Intel Xeon).", "Our DFT code, r²SCAN DFPT Γ-point phonons, permittivity and Born charges with their ground state (4 atoms, 150 k-points, 600-point k-mesh for the field's response in a reduced basis): 1.7 min on 4 vCPUs (Intel Xeon).", "pydefect, finite-size charge corrections, 12 runs: 1 to 3 s each on 4 vCPUs, summing to 27 s.", "Its runs, timed or not, include those on the perfect crystal, and the semilocal search for the defect's structures."]}}